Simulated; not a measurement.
{"formula": "YCoB2", "space_group": "Pnma", "property": "dielectric response", "method": {"name": "PBEsol+U (U = 3.32 eV on Co) perturbation theory, at 0 K, in its magnetic order", "program": "dft", "known_error": "In our tests of PBEsol on magnetic insulators, nearly all with a U, the electronic permittivity was typically 17% above the measured one (17 crystals, whose mean errors ran from 5 to 40%), and the static one typically 15% off, mostly too high, and at worst by about 43% (19, many measured at room temperature)."}, "notes": ["The remaining notes are on the crystal's structure and ground state.", "r²SCAN puts the magnetic metals Cr, Fe and Co too low in energy beside many of their compounds, so one that has been made can seem unstable, most of all where that element is among its competing phases.", "r²SCAN can choose the wrong magnetic order, or give one to a crystal that really has none."], "caution": "Some of these results are doubtful; see the notes after them.", "structure": {"cell": {"a": 5.766, "b": 5.222, "c": 6.096}, "sites": [["Y", "4c", 0.0053, 0.25, 0.1571], ["Co", "4c", 0.1824, 0.25, 0.6805], ["B", "8d", 0.1251, 0.5884, 0.4576]], "relaxed_in": "r²SCAN", "starting_structure": "a calculated one from the Alexandria database"}, "values": {"static_permittivity": null, "electronic_permittivity": null, "ionic_permittivity": null, "refractive_index": null, "principal_refractive_indices": null, "birefringence": null, "reflectance_below_the_gap": null, "electronic_polarisability_Å3_per_formula_unit": null, "static_permittivity_tensor": null, "electronic_permittivity_tensor": null, "born_charges_e": null, "infrared_active_frequencies_cm-1": null, "permittivity_that_each_adds": null, "other_optical_frequencies_cm-1": null, "highest_polar_longitudinal_frequency_cm-1": null}, "ground_state": {"method": "r²SCAN", "program": "dft", "energy_above_hull_meV_per_atom": 77, "magnetic_order": "antiferromagnetic"}, "notes_on_the_results": {"notes": ["In r²SCAN the gap is under 0.3 eV, so the crystal was relaxed again in PBEsol+U, with a U of 3.32 eV on Co. These results are for that crystal, and the structure that is given is the one from which it began. The new cell is 1.1% smaller, and its gap on the k-mesh is 0.13 eV.", "The numbers that follow are only as calculated, and are too unsure to count as results. In PBEsol+U the gap is only 0.08 eV, under our limit of 0.1 eV, below which the response to a field may not be converged.", "The k-mesh may be coarse for the vibrations. It wasn't refined further, since a small error in their forces would change the static permittivity by under 4%.", "Electronic permittivity ε∞, with the ions held: 36.51 along a, 33.39 along b and 41.94 along c, with a mean of 37.28. Well below the gap and above the vibrations, the mean gives a refractive index of 6.105, and the birefringence is 0.698. The least direct gap is only 0.33 eV in PBEsol+U, whose gaps are usually too narrow, so the electronic permittivity and the figures that grow with it may be too large. In our tests r²SCAN's ε∞ was 7% above measurement in GaAs, but 29% in Cu₂O, whose band edge has d states.", "Born charges in e, as means over directions: Y +4.02 (principal values +3.24, +3.98 and +4.85), Co −4.68 (principal values −5.85, −4.10 and −4.09), B +0.33 (principal values −0.72, +0.36 and +1.35).", "Static permittivity, with the ions free and the cell held: 46.9 along a, 46.7 along b and 72.1 along c, with a mean of 55.2. Of the 18.0 that the ions add to the mean permittivity, 7.45 comes from the vibration at 168 cm⁻¹ (kinetic energy 78% Co and 16% Y), 3.83 from that at 178 cm⁻¹ (49% Co and 44% Y) and 2.36 from that at 202 cm⁻¹ (56% Co and 43% Y). The lowest vibration that adds 0.1 or more is at 155 cm⁻¹ (84% Y), and adds 0.51. The polar vibrations' mean frequency, weighted by what each adds and taken over inverse squares, is 184 cm⁻¹.", "Optical vibrations at Γ, without the longitudinal shift, run from 125 to 926 cm⁻¹, and number 45. The lowest optical vibration's kinetic energy is 96% Y, and the highest one's 100% B. With the field that a long polar wave brings, the polar vibrations reach 878 cm⁻¹ at most, so the highest frequency is still the 926 of one that isn't polar.", "The remaining notes are on the crystal's structure and ground state.", "Calculated moments can open a gap as narrow as this crystal's in one that is really a metal, as r²SCAN's do in TaSe₂, though a real gap may also be wider."]}, "run_times": {"this_property": ["r²SCAN+U single point, 6 runs (16 atoms, spin-polarised): from 12 s (36 k-points, light settings) to 46 s (54 k-points) on 4 vCPUs (Intel Xeon), summing to 2.9 min.", "r²SCAN+U single point, 2 runs (16 atoms, spin-polarised): 8 s (200 k-points) and 12 s (256 k-points) on 16 vCPUs (AMD EPYC).", "r²SCAN+U search for the lowest filling of the orbitals, 2 runs (16 atoms, 3×3×3 k-mesh, spin-polarised, light settings): 33 to 74 s each on 4 vCPUs (Intel Xeon).", "r²SCAN+U relaxation (16 atoms, 120 k-points, spin-polarised, 7 steps): 27 s on 16 vCPUs (Intel Xeon).", "PBEsol+U single point, 9 runs (16 atoms, spin-polarised): from 10 s (36 k-points, light settings) to 61 s (256 k-points) on 4 vCPUs (Intel Xeon), summing to 3.3 min.", "PBEsol+U single point (16 atoms, 490 k-points, spin-polarised): 33 s on 16 vCPUs (Intel Xeon).", "PBEsol+U search for the lowest filling of the orbitals, 2 runs (16 atoms, 3×3×3 k-mesh, spin-polarised, light settings): 25 to 32 s each on 4 vCPUs (Intel Xeon).", "PBEsol+U relaxation, 2 runs (16 atoms, spin-polarised): 17 s (216 k-points, 2 steps) and 25 s (120 k-points, 7 steps) on 16 vCPUs (Intel Xeon).", "PBEsol+U single point with band energies, 3 runs (16 atoms, 490 k-points, spin-polarised): from 34 s (bands at 25 k-points) to 47 s (bands at 145 k-points) on 16 vCPUs (Intel Xeon), summing to 1.9 min.", "PBEsol+U DFPT Γ-point phonons, permittivity and Born charges with their ground state (16 atoms, 216 k-points, further k-points of its own for the field's response, spin-polarised): 6.8 min on 16 vCPUs (Intel Xeon).", "Together these used 3.5 vCPU-hours."]}}